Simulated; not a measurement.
{"material": "amorphous SiO₂/largely crystalline HfO₂ with an oxide layer of 75% Y and 25% Sc", "family": "dipole layers between amorphous silica and largely crystalline hafnia", "design": {"dopant": "Y", "codopant": "Sc", "share": 25}, "added_cations_1e14_per_cm2": {"Sc": 1.81, "Y": 5.44}, "method": "Learned potentials made this structure. NEP89 quenched the two films, and PET-MAD relaxed them, and then, with every mass set to 25 u, melted the middle of the stack at 5000 K, held it at 3200 K for 4.5 ps, cooled it to 1400 K in 9 ps and then to 100 K, and relaxed it. r²SCAN at 500 eV (PAW, Γ point, dipole correction) then relaxed it for up to 12 steps, towards 0.12 eV/Å. Atoms tagged 0 stayed where the potentials put them, and those tagged 2 moved as one body. The undoped stacks' and crystalline oxides' values were calculated beforehand in the DFT code, with the same PAW files. A threshold shift is the vacuum step of a blank, which is the same stack with a layer of HfO₂, less this stack's.", "check_against_measurements": "This method missed its check: for six elements, differences between mean shifts were 0.32 V off, where 0.25 was allowed and predicting no change gives 0.44. That supports a large change's direction, and not its size. The other quantities are unchecked. Measured with Sc alone, in other stacks: −0.05 V for a whole film of its oxide, with fixed charge taken out (Adachi et al., ECS Transactions 11(4), 157, 2007). Measured with Y alone, in other stacks: −0.14 V for 0.1 nm of its oxide, and −0.22 V for 0.7 nm (Zheng et al., IEEE Transactions on Electron Devices, 2022).", "limits": "There is no silicon channel, gate metal or fixed charge, and the layer was put at the interface by hand. The potentials have no explicit long-range electrostatics. PET-MAD's energies favour large dipoles more than r²SCAN's do, so it probably exaggerates differences between layers. The slab's free faces can set its gap. The melt's height is fixed by an assumed volume for each oxide, which the added thickness mostly repeats.", "note": "This is one small glass. Its step scatters from glass to glass by 0.6 to 1.2 V, depending on the layer, so only the mean of many is a prediction. A state's shares are as the DFT code divides it among the atoms, and another division would give other shares.", "zero_of_the_shifts": "The blank only adds HfO₂ to HfO₂, which should shift nothing, yet its vacuum step lies 0.26 ± 0.05 V from that of the stack with no layer, for an unknown cause. So the zero of these shifts is unsure by about that much, and those from the blank were mostly more negative than the measured ones.", "threshold_shift_of_all_cells_V": {"mean": -0.371, "standard_error": 0.071, "cells": 128, "mean_from_the_stack_with_no_layer": -0.106}, "r2SCAN": {"vacuum_step_hafnia_less_silica_eV": 0.631, "slab_gap_eV": 3.044, "highest_filled_state_shares": {"O": 0.96, "Si": 0.0, "Hf": 0.04, "Y": 0.0, "Sc": 0.0}, "lowest_empty_state_shares": {"O": 0.61, "Si": 0.25, "Hf": 0.01, "Y": 0.05, "Sc": 0.08}, "threshold_shift_V": -2.276, "largest_force_left_eV_per_angstrom": 0.097, "dopants": {"Sc": {"effective_coordination_number": 4.61, "oxygen_bond_angstrom": 2.035, "share_of_its_oxygens_on_Si": 0.56, "share_of_its_oxygens_on_Hf": 0.56}, "Y": {"effective_coordination_number": 5.37, "oxygen_bond_angstrom": 2.264, "share_of_its_oxygens_on_Si": 0.52, "share_of_its_oxygens_on_Hf": 0.59}}, "Si_O_Si_bridges": 40, "oxygens_on_one_Si": 16, "O_O_bonds": 0}, "structure_from_the_learned_potentials": {"cell_angstrom": [10.5, 10.5, 29.0], "elements": "O Si Si O O Si Si O O Si O O Si O O O O O Si O O O O O O O O O Si O O Si O O O Si Si O O O Si O O O Si O O Si O O Si Si Si O Si O O O O Si O O Si Si Si O Si Si O O O O O O Hf O Hf Hf O O O O Hf Hf O Hf O O O O O O Hf Hf O O Hf Hf O O Hf O O Hf Hf O O O O Hf Hf O O Hf O O Hf O O O O O Hf O O Hf O Hf O Hf O O O O Hf O O O Hf O O O O Hf Y O Y O O O Y O O Sc Sc O O O Y Y O O Y O", "tags": "01110100000101101000111101010101000000001111011110100011100101011101100111221122212122111222121122112212222111121121112212121211122222121122112111111111111111111111", "positions_angstrom": [[0.079, 10.281, 7.713], [8.018, 6.986, 12.225], [7.2, 3.97, 11.513], [1.226, 3.664, 9.888], [1.404, 2.57, 7.51], [5.845, 3.575, 8.908], [5.028, 10.358, 7.078], [2.867, 2.865, 5.4], [10.083, 4.404, 7.733], [9.795, 4.608, 6.122], [2.537, 8.238, 8.482], [5.147, 2.178, 9.492], [1.362, 2.436, 5.888], [8.099, 10.457, 12.168], [1.714, 10.345, 12.411], [9.0, 10.304, 5.554], [5.687, 3.522, 12.073], [5.268, 10.115, 8.657], [1.043, 3.939, 8.309], [8.203, 4.44, 5.771], [8.332, 9.487, 9.608], [8.08, 2.758, 12.163], [3.362, 0.426, 10.384], [1.16, 6.643, 10.159], [4.459, 1.349, 6.774], [0.65, 7.714, 15.498], [0.972, 0.906, 5.498], [2.985, 4.54, 11.79], [0.024, 10.211, 6.076], [9.382, 7.13, 11.323], [4.045, 9.175, 6.545], [6.345, 1.013, 15.933], [6.815, 3.069, 7.554], [0.403, 8.743, 5.555], [2.076, 5.134, 7.915], [9.358, 0.05, 8.766], [3.682, 5.298, 8.137], [0.218, 3.483, 5.361], [10.279, 6.094, 5.672], [7.656, 1.917, 5.435], [4.305, 4.146, 12.762], [1.211, 7.377, 12.678], [7.03, 8.114, 11.516], [3.391, 8.485, 11.256], [0.621, 7.326, 6.295], [4.792, 4.929, 9.377], [8.369, 7.205, 13.75], [4.889, 0.62, 9.861], [6.061, 2.446, 16.591], [2.228, 7.192, 6.084], [6.812, 8.698, 17.097], [4.264, 2.882, 6.246], [7.805, 0.562, 6.3], [8.265, 0.832, 7.845], [1.469, 3.902, 11.476], [5.999, 0.091, 10.986], [7.101, 3.894, 9.91], [6.435, 10.212, 6.295], [4.238, 3.925, 7.503], [0.348, 6.562, 11.572], [4.31, 6.599, 7.383], [0.381, 5.001, 11.974], [3.308, 7.849, 7.093], [2.401, 9.737, 11.041], [1.128, 7.917, 9.147], [9.917, 0.969, 9.963], [7.058, 3.302, 5.983], [7.43, 9.597, 10.97], [3.954, 2.887, 13.668], [5.545, 3.432, 5.366], [0.199, 7.421, 7.879], [7.466, 5.474, 11.988], [9.406, 4.792, 17.378], [0.099, 2.098, 15.104], [4.11, 3.832, 22.113], [0.229, 3.835, 23.587], [4.076, 9.073, 19.121], [1.239, 8.962, 14.14], [5.526, 5.587, 21.63], [2.996, 5.582, 21.825], [2.67, 0.33, 23.636], [9.46, 0.157, 19.867], [6.774, 2.081, 23.214], [0.367, 3.471, 16.662], [8.248, 5.582, 21.825], [6.775, 9.08, 23.214], [5.226, 0.47, 14.859], [3.255, 8.234, 14.055], [7.657, 5.481, 18.872], [7.92, 7.33, 23.637], [5.479, 3.835, 23.585], [5.523, 2.085, 21.628], [9.475, 0.621, 15.799], [1.525, 9.079, 23.215], [3.292, 5.041, 15.942], [1.71, 4.684, 17.965], [1.525, 5.581, 23.216], [4.112, 7.332, 22.114], [2.207, 10.371, 15.41], [1.982, 9.66, 19.025], [1.525, 2.081, 23.213], [0.229, 0.334, 23.587], [0.021, 10.202, 17.298], [9.362, 3.832, 22.113], [9.361, 7.333, 22.114], [0.228, 7.336, 23.589], [0.274, 2.086, 21.63], [5.338, 4.842, 17.583], [2.323, 2.533, 16.299], [0.055, 9.01, 19.121], [3.473, 3.829, 17.574], [2.997, 9.081, 21.825], [3.445, 7.536, 16.751], [7.379, 4.002, 17.357], [7.92, 0.33, 23.636], [5.915, 8.212, 15.799], [1.79, 6.39, 16.645], [4.462, 3.887, 19.843], [2.67, 7.328, 23.638], [2.996, 2.083, 21.824], [9.368, 7.533, 20.002], [8.247, 9.082, 21.825], [2.141, 0.683, 17.502], [2.671, 3.831, 23.639], [3.932, 10.121, 17.383], [9.361, 0.332, 22.112], [4.578, 0.268, 20.026], [5.325, 2.096, 19.546], [7.223, 2.519, 19.055], [4.11, 0.332, 22.112], [5.478, 0.336, 23.586], [0.276, 5.586, 21.631], [8.247, 2.083, 21.823], [5.478, 7.335, 23.589], [9.662, 5.716, 19.218], [0.275, 9.085, 21.629], [3.664, 1.958, 18.305], [3.984, 7.294, 19.98], [6.776, 5.581, 23.215], [5.526, 9.085, 21.63], [5.934, 8.273, 18.42], [9.595, 3.833, 19.992], [7.921, 3.831, 23.638], [9.378, 2.022, 19.181], [2.215, 1.785, 14.216], [1.204, 2.577, 12.329], [9.969, 1.136, 12.029], [1.06, 9.223, 10.157], [8.303, 8.125, 16.998], [4.625, 5.621, 13.376], [6.495, 1.347, 12.985], [0.499, 7.099, 18.172], [7.249, 5.205, 15.767], [3.289, 7.048, 12.53], [4.095, 9.207, 15.643], [8.961, 2.318, 17.123], [6.892, 10.378, 17.005], [0.726, 2.067, 18.317], [9.109, 6.536, 15.647], [5.164, 6.074, 15.63], [7.654, 1.137, 14.888], [0.544, 5.112, 15.511], [5.649, 5.995, 19.47], [10.128, 10.198, 14.136]]}, "structure_after_r2SCAN": {"cell_angstrom": [10.5, 10.5, 29.0], "elements": "O Si Si O O Si Si O O Si O O Si O O O O O Si O O O O O O O O O Si O O Si O O O Si Si O O O Si O O O Si O O Si O O Si Si Si O Si O O O O Si O O Si Si Si O Si Si O O O O O O Hf O Hf Hf O O O O Hf Hf O Hf O O O O O O Hf Hf O O Hf Hf O O Hf O O Hf Hf O O O O Hf Hf O O Hf O O Hf O O O O O Hf O O Hf O Hf O Hf O O O O Hf O O O Hf O O O O Hf Y O Y O O O Y O O Sc Sc O O O Y Y O O Y O", "tags": "01110100000101101000111101010101000000001111011110100011100101011101100111221122212122111222121122112212222111121121112212121211122222121122112111111111111111111111", "positions_angstrom": [[0.079, 10.281, 7.713], [7.978, 7.015, 12.128], [7.221, 3.991, 11.433], [1.179, 3.661, 9.876], [1.404, 2.57, 7.51], [5.835, 3.572, 8.896], [5.028, 10.358, 7.078], [2.867, 2.865, 5.4], [10.083, 4.404, 7.733], [9.795, 4.608, 6.122], [2.537, 8.238, 8.482], [5.111, 2.184, 9.461], [1.362, 2.436, 5.888], [8.033, 10.498, 12.154], [1.728, 10.355, 12.409], [9.0, 10.304, 5.554], [5.692, 3.544, 11.927], [5.268, 10.115, 8.657], [1.043, 3.939, 8.309], [8.203, 4.44, 5.771], [8.304, 9.506, 9.593], [8.093, 2.805, 12.112], [3.325, 0.423, 10.346], [1.166, 6.639, 10.151], [4.459, 1.349, 6.774], [0.61, 7.718, 15.456], [0.972, 0.906, 5.498], [2.948, 4.508, 11.721], [0.024, 10.211, 6.076], [9.356, 7.152, 11.246], [4.045, 9.175, 6.545], [6.3, 0.944, 15.883], [6.815, 3.069, 7.554], [0.403, 8.743, 5.555], [2.076, 5.134, 7.915], [9.358, 0.05, 8.766], [3.682, 5.298, 8.137], [0.218, 3.483, 5.361], [10.279, 6.094, 5.672], [7.656, 1.917, 5.435], [4.307, 4.119, 12.622], [1.132, 7.413, 12.657], [6.986, 8.146, 11.452], [3.367, 8.483, 11.278], [0.621, 7.326, 6.295], [4.784, 4.931, 9.37], [8.289, 7.189, 13.663], [4.855, 0.629, 9.845], [5.92, 2.2, 16.821], [2.228, 7.192, 6.084], [6.861, 8.552, 16.872], [4.264, 2.882, 6.246], [7.805, 0.562, 6.3], [8.265, 0.832, 7.845], [1.421, 3.905, 11.458], [5.953, 0.119, 10.968], [7.127, 3.897, 9.832], [6.435, 10.212, 6.295], [4.238, 3.925, 7.503], [0.313, 6.582, 11.544], [4.31, 6.599, 7.383], [0.344, 5.018, 11.949], [3.308, 7.849, 7.093], [2.385, 9.738, 11.042], [1.13, 7.915, 9.15], [9.911, 0.956, 9.972], [7.058, 3.302, 5.983], [7.386, 9.642, 10.951], [4.042, 2.823, 13.52], [5.545, 3.432, 5.366], [0.199, 7.421, 7.879], [7.43, 5.511, 11.864], [9.525, 4.818, 17.206], [0.16, 2.073, 15.022], [4.108, 3.808, 21.87], [0.227, 3.81, 23.345], [4.046, 8.978, 18.818], [1.162, 9.007, 14.145], [5.524, 5.562, 21.387], [2.994, 5.557, 21.582], [2.668, 0.306, 23.393], [9.46, 0.126, 19.715], [6.772, 2.056, 22.971], [0.478, 3.491, 16.512], [8.246, 5.558, 21.582], [6.773, 9.056, 22.971], [5.244, 0.424, 14.733], [3.154, 8.143, 14.104], [7.753, 5.405, 18.71], [7.918, 7.306, 23.394], [5.477, 3.81, 23.342], [5.521, 2.06, 21.385], [9.379, 0.662, 15.746], [1.523, 9.055, 22.972], [3.478, 5.324, 15.926], [1.806, 4.72, 17.822], [1.523, 5.556, 22.973], [4.11, 7.308, 21.872], [2.195, 10.375, 15.354], [1.994, 9.735, 18.786], [1.523, 2.057, 22.97], [0.227, 0.31, 23.344], [-0.228, 10.132, 17.182], [9.36, 3.807, 21.87], [9.359, 7.309, 21.871], [0.226, 7.312, 23.347], [0.272, 2.061, 21.387], [5.533, 4.835, 17.354], [2.47, 2.655, 16.119], [0.059, 9.017, 18.99], [3.591, 3.905, 17.474], [2.995, 9.056, 21.582], [3.287, 7.906, 16.999], [7.508, 3.951, 17.289], [7.918, 0.306, 23.393], [5.852, 8.102, 15.633], [1.877, 6.489, 16.585], [4.59, 3.894, 19.538], [2.668, 7.304, 23.395], [2.994, 2.059, 21.581], [9.325, 7.53, 19.769], [8.245, 9.058, 21.582], [2.256, 0.774, 17.427], [2.669, 3.806, 23.396], [4.139, 10.339, 17.194], [9.359, 0.308, 21.869], [4.588, 0.226, 19.763], [5.378, 2.007, 19.281], [7.339, 2.468, 18.948], [4.108, 0.308, 21.87], [5.476, 0.312, 23.343], [0.274, 5.562, 21.388], [8.245, 2.058, 21.581], [5.476, 7.311, 23.346], [9.776, 5.718, 19.069], [0.273, 9.061, 21.386], [3.515, 2.052, 18.303], [4.024, 7.239, 19.744], [6.774, 5.556, 22.972], [5.524, 9.06, 21.388], [5.986, 8.253, 18.215], [9.661, 3.818, 19.771], [7.919, 3.806, 23.395], [9.427, 1.991, 19.059], [2.242, 1.759, 14.135], [1.174, 2.582, 12.302], [9.897, 1.175, 12.066], [1.052, 9.218, 10.148], [8.252, 7.798, 16.762], [4.631, 5.585, 13.237], [6.405, 1.431, 12.971], [0.614, 7.101, 18.122], [7.419, 4.899, 15.501], [3.222, 7.039, 12.557], [4.074, 9.21, 15.586], [8.997, 2.351, 16.998], [7.121, 10.214, 16.662], [0.751, 2.043, 18.092], [9.227, 6.36, 15.438], [5.484, 5.927, 15.362], [7.556, 1.386, 14.847], [0.724, 5.12, 15.357], [5.764, 6.007, 19.272], [10.054, 10.223, 14.054]]}, "run_times": ["melt and quench of 2 cells with the learned potential PET-MAD, 64 runs (164 atoms): 2,374 to 6,176 s each on 4 vCPUs (AMD EPYC, Intel Xeon).", "r²SCAN relaxation, 128 runs (164 atoms): 116 to 1,543 s each on 16 vCPUs (AMD EPYC, Intel Xeon).", "HSE06 single point, 4 runs (164 atoms): 417 to 856 s each on 16 vCPUs (AMD EPYC, Intel Xeon)."]}